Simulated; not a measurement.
{"formula": "MoS2", "space_group": "R3m", "property": "a dopant's or impurity's charge states, levels and formation energy", "of": {"defect": "interstitial Li"}, "series": ["Guests between the atoms in MoS2 (R3m)", "Li between the atoms in different crystals"], "results": {"r²SCAN+rVV10": {"method": {"name": "r²SCAN+rVV10 supercell at one k-point, searched from several starting structures in PBEsol, corrected for its size, and set against HSE06's band edges, with the energies of the states that are stable or nearly so from a larger supercell of 96 atoms at four k-points", "program": "VASP 6.6.1 for the supercells and the alignment of the band edges, and our DFT code for the host's permittivities, gap in HSE06 and competing phases, with our own scripts for the search, the relaxations and the size correction", "known_error": "As it's run here, against 10 measured levels of interstitials (all in Si or Ge), this method was 0.08 eV off on average, or 7% of the gap (18% at worst), where guessing mid-gap is 27% off. Any that it didn't find in the gap (2) count as at its edge. That passed our mark. The tests of the method as it's run here weren't blind: the calculation, and our rules for which values count, were refined after results on those cases had been seen, though nothing was fitted to them. Formation energies were checked only for 8 interstitial 3d metals in Si, and were 0.43 eV (16%) from measured ones on average, and mostly too low.", "formation_energies": "They are VASP's, all lowered by 0.01 eV, which is our DFT code's difference from it on single points at a charge of +1, each with its own elements. That is because VASP's PAW files here are lighter."}, "values": {"host_band_gap_in_HSE06_eV": 1.43, "stable_charges": [1, 0], "transition_levels": [{"charges": "+1/0", "rests_on": "a hydrogen-like model with r²SCAN's band mass", "above_valence_band_eV": 1.35, "below_conduction_band_eV": 0.08, "kind": "shallow donor"}], "formation_energy_with_fermi_level_at_valence_band_top_eV": {"+1": -0.32, "0": 1.03}, "formation_energy_with_fermi_level_in_mid_gap_eV": 0.39, "growth_for_these_energies": {"favours_the_defect": "most", "chemical_potentials_from_elements_at_0_K_eV": {"Li": -1.65}, "in_equilibrium_with": ["solid Li₂Mo₃S₄ from the Materials Project", "solid Li₂S from the Materials Project"]}}, "bader_charges": {"method": "Bader's partition of r²SCAN+rVV10's density in our DFT code, on VASP's structures and spins, in units of e. They are usually much smaller than formal charges.", "by_the_cell's_charge": {"+1": {"guest": 0.89, "nearest_neighbours": [{"element": "S", "count": 6, "mean_charge": -0.77, "in_the_perfect_crystal": -0.66}]}}}, "second_code": {"method": "Our DFT code repeated the stable states in r²SCAN+rVV10 as single points on VASP's structures and spins, with its own PAW files and its own energies of the elements. It then searched each for a lower electronic state, with the spin free and the atoms held. The structures, the band edges, any change in a larger supercell and any hydrogen-like estimate are taken from the first calculation, so those aren't checked.", "formation_energy_from_the_elements_in_mid_gap": {"VASP_eV": -1.25, "dft_eV": -1.26, "difference_as_percent": -1.0}, "search_by_charge": {"+1": "It found no state more than 0.05 eV lower."}}}, "HSE06": {"method": {"name": "HSE06 supercell at one k-point, with the atoms relaxed from where r²SCAN+rVV10 left them after a search in PBEsol, and corrected for its size, with r²SCAN+rVV10's changes of energy in a larger supercell of 96 atoms at four k-points", "program": "Our DFT code, after the semilocal runs in VASP 6.6.1, with our own scripts for the search, the relaxations and the size correction", "known_error": "As it's run here, against 9 measured levels of interstitials (all in Si or Ge), this method was 0.13 eV off on average, or 12% of the gap (28% at worst), where guessing mid-gap is 26% off. Any that it didn't find in the gap (2) count as at its edge. That missed our pass mark, since it lacked over a fifth of the levels. It gave no value for 1 more. The tests of the method as it's run here weren't blind: the calculation, and our rules for which values count, were refined after results on those cases had been seen, though nothing was fitted to them."}, "values": {"host_band_gap_eV": 1.3, "stable_charges": [1, 0], "transition_levels": [{"charges": "+1/0", "rests_on": "a hydrogen-like model with r²SCAN's band mass", "above_valence_band_eV": 1.22, "below_conduction_band_eV": 0.08, "kind": "shallow donor"}]}}, "DD-RSH-CAM": {"method": {"name": "DD-RSH-CAM supercell at one k-point, with the atoms relaxed from where r²SCAN+rVV10 left them after a search in PBEsol, and corrected for its size, with r²SCAN+rVV10's changes of energy in a larger supercell of 96 atoms at four k-points", "program": "Our DFT code, after the semilocal runs in VASP 6.6.1, with our own scripts for the search, the relaxations and the size correction", "known_error": "As it's run here, against 9 measured levels of interstitials (all in Si or Ge), this method was 0.23 eV off on average, or 20% of the gap (54% at worst), and mostly too high, where guessing mid-gap is 26% off. Any that it didn't find in the gap (2) count as at its edge. That missed our pass mark, since it lacked over a fifth of the levels. It gave no value for 1 more. The tests of the method as it's run here weren't blind: the calculation, and our rules for which values count, were refined after results on those cases had been seen, though nothing was fitted to them."}, "values": {"host_band_gap_eV": 1.32, "stable_charges": [1, 0], "transition_levels": [{"charges": "+1/0", "rests_on": "a hydrogen-like model with r²SCAN's band mass", "above_valence_band_eV": 1.25, "below_conduction_band_eV": 0.08, "kind": "shallow donor"}]}}}, "agreement": "The functionals r²SCAN+rVV10, HSE06 and DD-RSH-CAM agree that this defect can turn positive (a donor level), and that it is stable at a charge of +1 and 0. A level counts here however deep it is, and needn't dope the crystal. The one level that can be compared is (+1/0): r²SCAN+rVV10, HSE06 and DD-RSH-CAM make it shallow by the same hydrogen-like model, and differ by 1% of the gap. These results aren't independent: the hybrids start from r²SCAN+rVV10's structures and spins, or from each other's, and try no other charge, and r²SCAN+rVV10 takes HSE06's band edges.", "formation_energy_from_the_elements_in_mid_gap": {"about": "The guest comes from its element at 0 K, and any atom that it replaces returns to its own, so no compound limits their chemical potentials. The Fermi level is in the middle of HSE06's gap, and each method has its own lowest charge there. The elements have r²SCAN's structures and magnetic orders in each method, but for weak moments and moves worth under 0.05 eV, and any change that r²SCAN found in a larger supercell is added in each. Unless it's noted otherwise, the r²SCAN and rev-vdW-DF2 values are VASP's, shifted by our DFT code's difference from it on single points in r²SCAN. The HSE06 value comes from the same code and supercells as its levels, with no dispersion forces. The rev-vdW-DF2 value comes from single points in VASP on r²SCAN's structures and spins, at each charge within 0.5 eV of the lowest in r²SCAN. HSE06's and rev-vdW-DF2's formation energies haven't been checked against measurements.", "r²SCAN+rVV10": {"program": "VASP, shifted towards our DFT code", "charge": 1, "energy_eV": -1.26}, "HSE06": {"program": "our DFT code", "charge": 1, "energy_eV": -1.16, "by_charge_with_fermi_level_at_valence_band_top_eV": {"+1": -1.8}}, "rev-vdW-DF2": {"program": "VASP, shifted towards our DFT code", "charge": 1, "energy_eV": -1.1}, "agreement": {"on_the_sign": "they agree", "spread_eV": 0.16, "spread_as_percent_of_the_mean_size": 14}}, "explaining_quantities": {"about": "These are for the first supercell, and the charges that came out stable, except those whose energy is only an estimate. Each functional relaxes from the last one's structure, and stops once it's predicted to gain under 8 meV more (16 in r²SCAN, after its first step), so distances may be a few hundredths of an Å off its own minimum, or still the last one's. One k-point can split bonds that should be equal, by as much as 6% for a soft centre in a narrow gap, and so a splitting of that size doesn't show a real distortion. A guest's move off its site may be false too. Orbitals are Kohn–Sham ones at the supercell's one k-point, which misses the band edges, and count from that functional's own valence-band top with no correction for the cell's charge, so they aren't transition levels. The nearest atoms needn't all be bonded.", "host_band_edges_on_r²SCAN+rVV10's_structure_with_the_mean_potentials_aligned": {"r²SCAN+rVV10": {"valence_band_top_eV": 0.0, "conduction_band_bottom_eV": 1.03}, "HSE06": {"valence_band_top_eV": -0.29, "conduction_band_bottom_eV": 1.14}}, "host_static_permittivity_in_r²SCAN_principal_values": [5.9, 14.9, 14.9], "r²SCAN+rVV10": {"moments_and_shares": "within VASP's atomic spheres", "by_charge": {"+1": {"no_atom_moved_in_this_functional": true, "nearest_atoms_Å": {"S": [2.41, 2.41, 2.41, 2.45, 2.45, 2.45]}, "largest_move_of_a_host_atom_Å": 0.04, "the_cell's_moment_μB": 0, "highest_filled_orbital": {"eV": -0.56, "percent_on_the_guest": 0}, "lowest_empty_orbital": {"eV": 1.1, "percent_on_the_guest": 0}}}}, "HSE06": {"moments_and_shares": "Hirshfeld's and Voronoi's, in our DFT code", "by_charge": {"+1": {"no_atom_moved_in_this_functional": true, "nearest_atoms_Å": {"S": [2.42, 2.42, 2.42, 2.47, 2.47, 2.47]}, "largest_move_of_a_host_atom_Å": 0.04, "the_cell's_moment_μB": 0, "highest_filled_orbital": {"eV": -0.62, "percent_on_the_guest": 0}, "lowest_empty_orbital": {"eV": 1.49, "percent_on_the_guest": 0}}}}, "DD-RSH-CAM": {"moments_and_shares": "Hirshfeld's and Voronoi's, in our DFT code", "by_charge": {"+1": {"no_atom_moved_in_this_functional": true, "nearest_atoms_Å": {"S": [2.42, 2.42, 2.42, 2.47, 2.47, 2.47]}, "largest_move_of_a_host_atom_Å": 0.04, "the_cell's_moment_μB": 0, "highest_filled_orbital": {"eV": -0.6, "percent_on_the_guest": 0}, "lowest_empty_orbital": {"eV": 1.51, "percent_on_the_guest": 0}}}}}, "structure": {"host": {"relaxed_in": "r²SCAN+rVV10", "relaxed_by": "our DFT code", "cell": {"a": 3.175, "c": 18.585}, "sites": [["Mo", "3a", 0, 0, 0], ["S", "3a", 0, 0, 0.2497], ["S", "3a", 0, 0, 0.417]], "starting_structure": "a measured one from the Crystallography Open Database"}, "defect_in_r²SCAN+rVV10": {"supercell_vectors_Å": [[6.351, -3.667, -6.195], [0.0, 7.333, -6.195], [6.351, 3.667, 6.195]], "the_16_nearest_atoms_from_the_guest_by_charge_Å": {"+1": [["S", 0.0, 1.86, 1.53], ["S", -1.61, -0.93, 1.53], ["S", 1.61, -0.93, 1.53], ["S", -1.6, 0.92, -1.61], ["S", 1.6, 0.92, -1.61], ["S", 0.0, -1.85, -1.62], ["Mo", 0.0, 0.0, 3.07], ["Mo", -1.59, -0.92, -3.16], ["Mo", 0.0, 1.84, -3.16], ["Mo", 1.59, -0.92, -3.16], ["S", -3.17, 1.83, 1.49], ["S", 0.0, -3.66, 1.49], ["S", 3.17, 1.83, 1.49], ["S", -3.16, -1.83, -1.58], ["S", 0.0, 3.65, -1.58], ["S", 3.17, -1.83, -1.58]]}}}, "notes": {"on all the methods": ["Charges from +1 to −1 were calculated, in a supercell of 48 atoms whose images lie 9.6 Å apart. There, at one mean-value k-point, away from Γ, VASP relaxed 39 defect structures with PBEsol, and then, with r²SCAN+rVV10, the best at each charge that the defect held. A relaxation stops, often at its first step in the second functional, once it is predicted to gain under 4 meV more in the first or 8 meV in the second (16 after its first step), and that gain is counted. One that runs out of steps may have up to 50 meV left. The size correction (after Kumagai and Oba) uses a static permittivity of 5.9 to 14.9 by axis. That correction takes the crystal as uniform, and served for the search's comparisons of sites, structures and spins in PBEsol and r²SCAN+rVV10, and for relaxation energies. For the formation energies and levels it was then replaced, in each functional and supercell, by a like correction for a Gaussian charge in a stack of dielectric slabs, one for each layer, with 0.7 Å of vacuum between them and the same overall permittivities. That includes a dipole across the nearest gap between layers, whose size was matched to the far atoms' potentials. None of the tests against measurements used the slabs. Of the structures in PBEsol, 24 began from random places, at a charge of +1. An earlier best structure at each such charge was also relaxed further in PBEsol, towards a tolerance of 0.2 meV. Where PBEsol left other forms near the best there, the lowest few were relaxed in r²SCAN+rVV10 too. That stage found no clearly lower state that is counted.", "Each layer's mean position in its plane was held, since in a supercell one defect can make whole layers slide, as it couldn't in a large crystal.", "Only its likeliest places and some random ones were calculated, so a lower one may have been missed.", "A guest that takes a host atom's site, and leaves that atom between the others, can count as this defect too, but the search often misses such forms. The values aren't compared with those of the two as separate defects, which may cost less.", "Only the nearest neighbours are listed, so longer bonds may be left out.", "Every value leaves out spin–orbit coupling, which in r²SCAN+rVV10 narrows the host's gap by 0.03 eV (3%).", "The host was relaxed with its symmetry kept. On a coarser k-mesh that both codes took, VASP's gap with the supercell's PAW files differs from our DFT code's in HSE06 by +0.014 eV (+1.0%), and in DD-RSH-CAM by +0.005 eV (+0.4%).", "DD-RSH-CAM's share of exact exchange comes from the electronic permittivity in r²SCAN, and wasn't made self-consistent. Fitted to the screening in the random-phase approximation on r²SCAN's bands, its inverse range is 1.39 Å⁻¹.", "The search can still miss a lower structure. In 91 settled defects of a random sample, twelve further random starting structures at each charge that they held lowered the least energy at some Fermi level by over 0.1 eV in 11, in r²SCAN's first supercell. The median of those falls was 0.4 eV (17% of the gap), and the largest 1.9 eV. Counting unstable charges too, 27 of 424 states fell by over 0.1 eV. This record's search had one more round than was tested there, and how often that still misses a structure wasn't measured.", "To scale any error here, 0.1 eV is 7% of this crystal's gap in HSE06. The tests and other runs of ours that the methods' notes cite mostly used earlier builds of the programs."], "on r²SCAN+rVV10": ["Aligned by the mean electrostatic potential, HSE06's valence-band top lies 0.29 eV below r²SCAN+rVV10's, and its conduction-band bottom 0.11 eV above r²SCAN+rVV10's, whose gap is 1.03 eV with the supercell's settings. Unless it is said below, a deep level stays put while those edges move, so its depth changes by that edge's shift.", "With r²SCAN+rVV10, VASP also relaxed the states that are stable or nearly so in a larger supercell, of 96 atoms whose images lie 12.7 Å apart, and corrected them likewise. That changed their energies by −0.01 eV at +1. In that cell they and the perfect crystal were last relaxed with four k-points in place of one, which by itself changed their energies by up to 0.01 eV. The results include those changes, while the structures are the first cell's. Any other charge takes the change of the nearest one that was repeated. Counting from the valence-band top, the first cell alone gave (+1/0) shallow, about 0.076 eV from the conduction-band bottom by a hydrogen-like model.", "The level (+1/0) is shallow: no deeper state of its electron was found by a search that began in PBEsol, and a hydrogen-like model with a calculated band mass of 0.68 free-electron masses binds it by roughly 0.076 eV.", "At a charge of +1, it has 6 S at 2.41 to 2.45 Å.", "From its element at 0 K, whatever else that would form, it costs 1.65 eV less.", "With the Fermi level less than 0.32 eV above the valence-band top its energy is below zero, so it would form until it had pushed the Fermi level back.", "The chemical potentials rest on energies at 0 K in r²SCAN+rVV10, by our DFT code, of the elements, the host and any competing phases, each relaxed within its symmetry and searched for lower magnetic states in small cells. Those phases were picked from lists of known and predicted crystals by earlier calculations and learned potentials' estimates, so one may have been missed. Unmeasured cells that seem to be only the host with a little of the guest weren't counted.", "The potentials depend on a compound of which our lists have no measured structure. If it isn't really so stable, the defect would usually cost less."], "on HSE06": ["Our DFT code then relaxed the perfect cell and two of the defect's structures in HSE06, on the same lattice but without dispersion forces. The perfect cell's atoms moved by up to 0.02 Å, which gained 0.12 eV, and the defect's structures were given the same moves beforehand. The valence-band top and the gap of 1.30 eV are HSE06's by our DFT code for the crystal's own cell, whose atoms were relaxed likewise, but on a k-mesh and with its symmetry kept. That narrowed the gap by 0.13 eV.", "At each structure's end our DFT code searched for a lower electronic state, with the net spin free. The atoms were held in that search, so it can miss a state that is lower only once they have moved. For the states that count it found none more than 0.03 eV lower.", "With r²SCAN+rVV10, VASP also relaxed the states that are stable or nearly so in a larger supercell, of 96 atoms whose images lie 12.7 Å apart, and corrected them likewise. That changed their energies by −0.01 eV at +1. In that cell they and the perfect crystal were last relaxed with four k-points in place of one, which by itself changed their energies by up to 0.01 eV. HSE06 wasn't run in that cell, and its energies at those charges are given the same changes. Any other charge takes the change of the nearest one that was repeated.", "As the Fermi level rises through the gap, the defect's charge goes from +1 to 0. (+1/0) is shallow: no deeper state of its electron was found, and a hydrogen-like model with a calculated band mass of 0.68 free-electron masses binds it by roughly 0.076 eV. No negative state was found to be stable in the gap.", "Counting from the valence-band top, the study from r²SCAN+rVV10's energies, in HSE06's gap of 1.43 eV on r²SCAN's structure, has (+1/0) shallow, about 0.076 eV from the conduction-band bottom by a hydrogen-like model.", "At a charge of +1, it has 6 S at 2.42 to 2.47 Å.", "In HSE06 some of the charge is in a band at a charge of 0, so that state is left out.", "The defect's own relaxation in HSE06 gained 0.00 eV at +1.", "These further numbers aren't settled. A state at a charge of 0 isn't counted, since some of the charge is in a band. If it is counted, then by HSE06's own states, at +1 and 0, (+1/0) lies 0.16 eV below the conduction-band bottom. The energy of so spread an electron depends on the cell. At its one k-point, the perfect crystal's lowest empty level lies 0.23 eV above the conduction-band bottom, and the electron gains up to 0.15 eV by exchange with itself.", "A shallow level's depth isn't the hybrid's own, since the model takes the mass and permittivity that the study in r²SCAN used."], "on DD-RSH-CAM": ["Our DFT code then relaxed the perfect cell and two of the defect's structures in DD-RSH-CAM, on the same lattice but without dispersion forces. The perfect cell's atoms moved by up to 0.02 Å, which gained 0.13 eV, and the defect's structures were given the same moves beforehand. The valence-band top and the gap of 1.32 eV are DD-RSH-CAM's by our DFT code for the crystal's own cell, whose atoms were relaxed likewise, but on a k-mesh and with its symmetry kept. That narrowed the gap by 0.13 eV. DD-RSH-CAM's share of exact exchange falls from 100% at short range to 8% at long range, which is the inverse of the crystal's electronic permittivity, and is half way between at 0.3 Å. Where a band edge is made of d levels whose shell isn't full, DD-RSH-CAM's gap can be far too wide: by 1 to 3 eV in the monoxides from MnO to NiO (Liu et al., 2020, J. Phys.: Condens. Matter 32, 015502). In our tests it is 0.7 eV too wide in TiO₂, whose shell is empty, and in LiCoO₂, whose cobalt has no moment, it is 6.5 eV where HSE06 gives 4.2.", "At each structure's end our DFT code searched for a lower electronic state, with the net spin free. The atoms were held in that search, so it can miss a state that is lower only once they have moved. For the states that count it found none more than 0.03 eV lower.", "With r²SCAN+rVV10, VASP also relaxed the states that are stable or nearly so in a larger supercell, of 96 atoms whose images lie 12.7 Å apart, and corrected them likewise. That changed their energies by −0.01 eV at +1. In that cell they and the perfect crystal were last relaxed with four k-points in place of one, which by itself changed their energies by up to 0.01 eV. DD-RSH-CAM wasn't run in that cell, and its energies at those charges are given the same changes. Any other charge takes the change of the nearest one that was repeated.", "As the Fermi level rises through the gap, the defect's charge goes from +1 to 0. (+1/0) is shallow: no deeper state of its electron was found, and a hydrogen-like model with a calculated band mass of 0.68 free-electron masses binds it by roughly 0.076 eV. No negative state was found to be stable in the gap.", "Counting from the valence-band top, the study from r²SCAN+rVV10's energies, in HSE06's gap of 1.4 eV, has (+1/0) shallow, about 0.076 eV from the conduction-band bottom by a hydrogen-like model.", "At a charge of +1, it has 6 S at 2.42 to 2.47 Å.", "In DD-RSH-CAM some of the charge is in a band at a charge of 0, so that state is left out.", "The defect's own relaxation in DD-RSH-CAM gained 0.00 eV at +1.", "These further numbers aren't settled. A state at a charge of 0 isn't counted, since some of the charge is in a band. If it is counted, then by DD-RSH-CAM's own states, at +1 and 0, (+1/0) lies 0.20 eV below the conduction-band bottom. The energy of so spread an electron depends on the cell. At its one k-point, the perfect crystal's lowest empty level lies 0.22 eV above the conduction-band bottom, and the electron gains up to 0.17 eV by exchange with itself.", "A shallow level's depth isn't the hybrid's own, since the model takes the mass and permittivity that the study in r²SCAN used."]}, "run_times": ["HSE06 single point, with a search for lower states, in our DFT code (48 atoms): 139 s on 8 vCPUs (AMD EPYC).", "HSE06 relaxation, with a search for lower states, in our DFT code, 3 runs (48 to 49 atoms): 68 to 974 s each on 8 vCPUs (AMD EPYC, Intel Xeon).", "HSE06 band edges of the host in our DFT code (3 atoms): 7 s on 16 vCPUs (AMD EPYC).", "HSE06 relaxation of the host's own cell in our DFT code (3 atoms): 12 s on 8 vCPUs (AMD EPYC).", "HSE06 band edges of the host in our DFT code (3 atoms): 26 s on 8 vCPUs (Intel Xeon).", "DD-RSH-CAM single point, with a search for lower states, in our DFT code (48 atoms): 165 s on 8 vCPUs (AMD EPYC).", "DD-RSH-CAM relaxation, with a search for lower states, in our DFT code, 3 runs (48 to 49 atoms): 103 to 1,547 s each on 8 vCPUs (AMD EPYC, Intel Xeon).", "DD-RSH-CAM band edges of the host in our DFT code (3 atoms): 7 s on 16 vCPUs (AMD EPYC).", "DD-RSH-CAM relaxation of the host's own cell in our DFT code (3 atoms): 15 s on 8 vCPUs (Intel Xeon).", "DD-RSH-CAM band edges of the host in our DFT code (3 atoms): 17 s on 8 vCPUs (Intel Xeon).", "HSE06 single point of a reference in our DFT code (1 atoms): 7 s on 8 vCPUs (AMD EPYC).", "r²SCAN+rVV10 single point, with a search for lower states, in our DFT code, 2 runs (48 to 49 atoms): 67 to 114 s each on 8 vCPUs (AMD EPYC, Intel Xeon).", "r²SCAN+rVV10 single point of a reference in our DFT code (1 atoms): 7 s on 8 vCPUs (Intel Xeon)."]}